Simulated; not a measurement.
{"material": "amorphous Hf₃₅La₂₅Y₂₅Ti₁₅ oxide", "nominal_atomic_percent": {"Hf": 12.73, "La": 9.09, "O": 63.64, "Ti": 5.45, "Y": 9.09}, "how_its_cells_were_made": "The learned potential PET-MAD-S 1.6 cooled 6 melts of about 100 atoms (starting temperature 4300 to 4500 K) at 95 to 280 K/ps, with its pressure corrected to DFT's, to 45% of their starting temperature, and then to 300 K in a few ps. VASP, in r²SCAN+rVV10 without spin, then relaxed each glass's atoms and volume at 0 K. Springs kept the hot anions from pairing. So fast a quench leaves more disorder than a real glass has, and the composition may really crystallise or unmix.", "cell": "Number 2 of 6. One cell's values scatter about the glass's.", "atoms_in_the_cell": {"Hf": 12, "La": 9, "O": 63, "Ti": 6, "Y": 9}, "structure": {"method": "A learned potential's quench, last relaxed in r²SCAN+rVV10 by our DFT code.", "cubic_cell_side_angstrom": 11.04, "positions_angstrom": {"Hf": [[4.17, 3.49, 5.06], [4.49, 2.04, 2.35], [0.47, 3.02, 9.93], [4.65, 7.48, 10.74], [9.09, 10.79, 5.45], [7.07, 2.04, 7.09], [5.68, 9.43, 7.65], [2.18, 4.68, 7.67], [0.01, 1.25, 7.31], [0.8, 4.89, 4.74], [7.66, 1.59, 3.12], [2.32, 4.79, 2.03]], "La": [[9.92, 4.21, 1.58], [3.71, 1.4, 7.92], [6.07, 5.28, 2.49], [10.33, 0.12, 1.41], [4.38, 4.03, 10.31], [3.47, 7.37, 5.39], [1.36, 9.92, 9.24], [7.64, 7.68, 5.46], [9.59, 4.92, 8.0]], "O": [[0.99, 4.71, 0.49], [0.63, 2.06, 0.68], [2.3, 3.64, 5.66], [5.06, 7.18, 3.55], [3.07, 5.93, 9.0], [5.59, 5.99, 9.75], [3.94, 4.12, 3.14], [2.77, 8.34, 10.58], [8.73, 3.3, 3.61], [4.19, 10.04, 6.45], [1.41, 10.74, 0.38], [0.9, 3.8, 3.08], [9.3, 8.71, 2.02], [10.32, 4.13, 5.85], [10.15, 5.79, 3.86], [7.56, 0.28, 10.44], [7.39, 1.0, 5.2], [7.77, 5.94, 8.72], [8.19, 8.15, 10.26], [3.53, 0.28, 9.95], [3.75, 9.49, 3.74], [1.9, 6.28, 3.52], [10.28, 9.6, 10.52], [7.61, 9.55, 7.03], [8.93, 1.19, 7.3], [4.02, 3.79, 7.9], [6.52, 9.4, 4.25], [5.55, 2.19, 0.48], [0.84, 2.97, 7.76], [9.42, 6.19, 0.2], [6.01, 0.46, 7.95], [6.57, 3.16, 8.71], [2.5, 2.58, 9.79], [9.61, 8.91, 4.99], [8.7, 1.99, 1.43], [6.01, 2.88, 3.52], [10.9, 0.64, 5.35], [3.54, 0.43, 1.5], [5.4, 9.05, 9.57], [7.36, 4.6, 0.56], [7.67, 4.04, 6.39], [1.8, 0.28, 7.16], [5.98, 0.45, 2.58], [5.24, 2.15, 6.14], [9.04, 0.18, 3.46], [9.57, 3.46, 10.05], [1.25, 8.63, 5.53], [4.7, 5.27, 5.69], [5.61, 7.54, 6.88], [1.63, 6.04, 6.31], [9.66, 6.92, 6.67], [10.36, 9.94, 7.43], [0.55, 7.73, 1.13], [0.93, 9.96, 3.03], [3.09, 2.97, 1.17], [4.77, 9.04, 1.2], [6.35, 7.04, 0.87], [0.64, 4.97, 9.01], [3.58, 1.41, 4.16], [3.62, 5.92, 0.8], [7.53, 5.76, 4.18], [11.03, 1.01, 9.3], [0.63, 7.82, 8.45]], "Ti": [[2.41, 1.3, 0.26], [5.31, 8.84, 3.0], [9.73, 8.07, 0.44], [10.93, 8.23, 6.81], [8.77, 4.56, 4.84], [7.54, 6.31, 10.56]], "Y": [[5.3, 0.19, 4.87], [5.46, 10.89, 0.05], [1.85, 10.72, 4.89], [1.41, 6.57, 10.31], [8.66, 10.04, 9.09], [10.95, 7.97, 3.38], [2.49, 9.35, 1.57], [5.89, 5.27, 7.62], [7.62, 2.51, 10.59]]}}, "density": {"method": "The volume that VASP's r²SCAN+rVV10 gave after the learned potential's quench.", "known_error": "It was 4% from the measured density (root mean square) in 45 oxide glasses and dense films.", "g_per_cm3": 6.77}, "thermal_conductivity": {"method": "Calculated by the harmonic theory of Allen and Feldman, in r²SCAN+rVV10 without spin, by our plane-wave PAW DFT code. That relaxed the cell's atoms again at its volume, to 0.003 eV/Å, and found its force constants by perturbation theory, at 500 eV and Γ. They were interpolated to 4×4×4 wavevectors, with the long-ranged forces of the Born charges. A mode's diffusivity sums its couplings to the others by the heat flux, and we gave that sum's delta function a Gaussian's standard deviation of 1 meV, which is four spacings of the lower half of the modes. The modes have Bose–Einstein statistics, and the structure is frozen at every temperature. Anharmonicity, the long free paths of sound waves, any electrons' heat and a film's interfaces are left out.", "known_error": "It usually reads low, and it failed its check on films. For about 55 bulk oxide glasses at room temperature, it gave a median 0.8 of the measured value, and 0.65 to 1.1 for eight in ten. About a quarter of those were measured as diffusivities, which we multiplied by our own heat capacities. For 19 oxide and nitride films the median was 0.8 too, but that range was 0.5 to 1.6, and it predicted the changes between one laboratory's films no better than assuming none. In–Zn and In–Ga–Zn oxides read 0.45 to 0.75, and no oxide of Hf or Zr could be checked. Other temperatures are nearly unchecked, and the cold values can be much lower still, as Si₃N₄'s was at 100 K.", "at_300_k_w_per_m_k": 0.819, "along_x_y_and_z_at_300_k_w_per_m_k": [0.844, 0.771, 0.843], "by_temperature_w_per_m_k": {"100 K": 0.424, "150 K": 0.577, "200 K": 0.688, "250 K": 0.765, "300 K": 0.819, "400 K": 0.885, "500 K": 0.921, "600 K": 0.942}}, "dielectric_response": {"method": "Perturbation theory in r²SCAN+rVV10 by our DFT code, on a shifted 2×2×2 mesh, with the ions' part from the harmonic modes at Γ. One soft mode can dominate that part in a cell.", "known_error": "These weren't themselves checked against measurements. In 356 oxide cells both constants were a median 2% above those of a method in VASP, whose static constant erred by about 25% against measured oxides. That one was 1.6 to 1.8 times too high for five of nine films with much La or Zr, and only 0.4 to 0.6 of the four highest measured constants, those of Nb₂O₅, SrTa₂O₆, LaLuO₃ and a bismuth borate.", "electronic_dielectric_constant": 4.35, "static_dielectric_constant": 23.1, "mean_born_charges_e": {"Hf": 4.85, "La": 4.21, "O": -2.5, "Ti": 4.38, "Y": 3.91}}, "notes_on_the_results": {"remarks": ["1 of the 6 melts showed Bragg peaks at first, and ended amorphous only when cooled again, faster."]}, "run_times": ["r²SCAN+rVV10 relaxation, perturbation theory with a field and Allen–Feldman sums in our DFT code (99 atoms): 742 s on 16 vCPUs (AMD EPYC)."]}